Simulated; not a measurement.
{"formula": "RbAuTe", "space_group": "P6_3/mmc", "property": "Bader charges", "method": {"name": "r²SCAN+rVV10, with Bader's analysis of the density", "program": "our DFT code", "known_error": "In our tests on over 100 crystals, our DFT code's and VASP's mean charges of an element differed by 0.01 e in the median, and by about 0.3 e at most, in perchlorates, where our DFT code's match a calculation with all the electrons."}, "notes": ["A Bader charge is not an oxidation state: in a salt it's usually smaller, and in an alloy it also counts how the atoms share the space.", "Our own script averages the atoms' charges, and gives any maximum of the density on a bond between two like atoms of a non-metal or metalloid to those atoms.", "Electrons between the atoms, as in an electride, count as an atom's unless the density has a maximum there.", "The values leave out spin–orbit coupling.", "The remaining notes are on the crystal's structure and ground state.", "The measured crystal that matches it was made under high pressure, and may be only metastable at normal pressure."], "caution": "The crystal's structure or ground state is in some doubt; see the notes after the results.", "values": {"mean_charges_e": {"Rb": 0.79, "Au": -0.43, "Te": -0.36}, "mean_basin_volumes_Å3": {"Rb": 27.7, "Au": 32.1, "Te": 38.6}}, "structure": {"cell": {"a": 4.713, "c": 10.223}, "sites": [["Rb", "2a", 0, 0, 0], ["Au", "2c", "1/3", "2/3", 0.25], ["Te", "2d", "1/3", "2/3", 0.75]], "relaxed_in": "r²SCAN+rVV10", "starting_structure": "a measured one from the Crystallography Open Database"}, "ground_state": {"method": "r²SCAN+rVV10", "program": "our DFT code", "energy_above_hull_meV_per_atom": 0, "magnetic_order": "none"}, "notes_on_the_results": {"notes": ["The remaining notes are on the crystal's structure and ground state.", "The ground state's bands, in r²SCAN+rVV10, touch or overlap only slightly, and that functional can close a real gap."]}, "run_times": {"this_property": ["Our DFT code, r²SCAN+rVV10 single point with Bader charges (6 atoms, 605 k-points): 16 s on 4 vCPUs (AMD EPYC)."]}}